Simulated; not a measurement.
{"material": "LaLuO₃/Ba₀.₅Pb₀.₅HfO₃ on BaSnO₃(001)", "family": "junctions of perovskite oxides", "design": {"substrate": "BaSnO3", "face": "001", "first": "LaLuO3", "second": "Ba0.5Pb0.5HfO3"}, "junction": "LaLuO₃/Ba₀.₅Pb₀.₅HfO₃ on BaSnO₃(001)", "structure": "perovskite", "substrate": "BaSnO₃", "face": "(001)", "method": {"program": "dft", "version": "0.2.0 for most permittivities and relaxations of superlattices for the spin–orbit shift of a valence edge with Lu 4f", "settings": "PAW at 520 eV. Each layer is relaxed in r²SCAN as a strained bulk crystal. Its band edges are those of a dielectric-dependent hybrid, which is PBE0 with its share of exact exchange set once to the inverse of the layer's electronic permittivity in r²SCAN. r²SCAN adds the shifts from a finer k-mesh and from spin–orbit coupling. The potentials at the atoms of an r²SCAN superlattice line up the two layers, whose middles are held while the interfaces relax, and the barriers are the mean of its two interfaces'. Its mesh is 2×2×2 wherever r²SCAN's shifts on that are within 0.02 eV of those on the hybrids' usual mesh."}, "check_against_measurements": {"summary": "The barrier for holes was compared with five measured junctions (Schafranek et al., 2011; Treske et al., 2015; Baniecki et al., 2017; Kim et al., 2019; Hoffmann et al., 2026), which are too few for a verdict. Two of the five are photoemission values that their authors think 0.3 and 0.4 eV too small, and two more junctions were left out since laboratories disagree. Its mean error was 0.58 eV in a value, more than the measured values' mean size of 0.34 eV, and 0.43 eV in a change between two junctions, which beats predicting no change (0.73 eV) only through one of the five. Two barriers calculated as 1.1 eV were measured as 0.16 and 0.30 eV, and one calculated as −0.54 eV as 0.15 eV. HSE06, which hadn't been chosen beforehand, did better on the same five, with 0.37 eV in a value and 0.16 eV in a change. The barrier for electrons did worse than predicting no change, with a mean error of 1.2 eV on six junctions, whose values were derived from valence offsets and gaps, or from tunnelling fits that their authors call underestimates (Kim et al., 2017 and 2019; Cho et al., 2021). Alloys and the gaps are unchecked.", "properties": {"barrier for holes": {"bar": "missed, with too few cases, an error in a change of 0.43 eV, against a bar of 0.35 and 0.73 for predicting no change, and an error in a value of 0.58 eV, against a bar of 0.17", "least_change_taken_as_resolved": "0.75 eV"}}, "failed": {"barrier for electrons": "an error in a change of 0.83 eV, against a bar of 0.13 and 0.27 for predicting no change"}}, "warnings": "An alloy is one small ordered cell, the interfaces are undoped, and the atoms don't vibrate. Whether a layer could be grown, or would relax its strain, separate or take another structure, is untested. Each bulk layer keeps a centre of inversion, so a ferroelectric is calculated unpolarised. The superlattice's free planes can polarise. In five junctions with a titanate, barring their moves in the plane changed the r²SCAN line-up by up to 0.05 eV. Relaxed in the DFT code's r²SCAN, eleven alloys' lattice constants lay from 0.1% below to 0.8% above the interpolated ones, so an alloy's strains can be out by that much. Two B cations in equal amounts are in rock-salt order, whose gap may be far from a random alloy's. The layers share an AO plane at one interface and a BO₂ plane at the other, and the barriers are the mean of the two. Those planes leave no charge even where the cations' valences differ, so any electron gas is left out.", "definitions": "The barrier for electrons is the second layer's conduction edge less the first's, and that for holes is the first's valence edge less the second's. Of the four methods, the last is the result. The substrate only sets the lattice in the plane. Strain is positive under tension, against a lattice that in an alloy is interpolated linearly between calculated ones.", "barriers_from_the_first_layer_into_the_second_eV": {"r²SCAN": {"electrons": -1.056, "holes": 0.443}, "HSE06": {"electrons": -1.467, "holes": -0.11}, "dielectric-dependent hybrid": {"electrons": -1.534, "holes": -0.228}, "that hybrid with spin–orbit coupling": {"electrons": -2.131, "holes": -0.193}}, "calculated_alignment": "straddling (type I)", "layers": [{"material": "LaLuO₃", "is_an_ordered_model_of_an_alloy": false, "strains_along_the_cell_vectors_in_the_plane_percent": [-1.23, -1.23], "principal_strains_in_the_plane_percent": [-1.23, -1.23], "strain_along_the_growth_percent": 1.19, "mean_bonds_A": {"Lu–O": 2.201}, "warning": "The check against measurements took every spin–orbit shift from r²SCAN, so it doesn't test this layer's valence edge's, which is the hybrid's own.", "spin_orbit_shift_of_the_valence_edge": {"method": "the dielectric-dependent hybrid, in the DFT code's", "k_mesh": [2, 2, 2], "eV": 0.039}, "mean_B_O_B_angles_degrees": {"in the plane": 142.5, "across the plane": 141.6}, "electronic_permittivity_r2scan": 4.37, "share_of_exact_exchange": 0.229, "orbitals_of_the_edges_r2scan": {"valence": {"O 2p": 0.665, "Lu 5p": 0.006, "Lu 4f": 0.29, "La 5p": 0.005, "La 5d": 0.025, "La 4f": 0.008}, "conduction": {"O 2p": 0.018, "Lu 5d": 0.311, "La 5d": 0.125, "La 4f": 0.546}}, "gap_eV": {"r²SCAN": 4.585, "HSE06": 6.299, "dielectric-dependent hybrid": 6.814, "that hybrid with spin–orbit coupling": 6.781}, "structure_before_relaxing_A": {"symbols": ["O", "O", "O", "O", "O", "O", "O", "O", "O", "O", "O", "O", "Lu", "Lu", "Lu", "Lu", "La", "La", "La", "La"], "cell": [[5.842, 0.0, 0.0], [0.0, 5.842, 0.0], [0.0, 0.0, 8.42756]], "positions": [[1.31445, 1.60655, -0.210691], [4.23545, 1.31445, 0.210691], [1.60655, 4.52755, -0.210691], [4.52755, 4.23545, 0.210691], [0.292097, 0.0, 2.10689], [2.628903, 2.921, 2.10689], [1.31445, 1.60655, 4.424471], [4.23545, 1.31445, 4.003089], [1.60655, 4.52755, 4.424471], [4.52755, 4.23545, 4.003089], [-0.292097, 0.0, 6.32067], [3.213097, 2.921, 6.32067], [0.0, 0.0, 0.0], [2.921, 2.921, 0.0], [0.0, 0.0, 4.21378], [2.921, 2.921, 4.21378], [2.921, 0.0, 2.10689], [0.0, 2.921, 2.10689], [2.921, 0.0, 6.32067], [0.0, 2.921, 6.32067]]}, "structure_after_relaxing_A": {"symbols": ["O", "O", "O", "O", "O", "O", "O", "O", "O", "O", "O", "O", "Lu", "Lu", "Lu", "Lu", "La", "La", "La", "La"], "cell": [[5.842, 0.0, 0.0], [0.0, 5.842, 0.0], [0.0, 0.0, 8.464541]], "positions": [[1.153194, 1.770396, 7.916285], [4.074194, 1.150604, 0.548256], [1.767806, 4.691396, 7.916285], [4.688806, 4.071604, 0.548256], [0.687268, 0.267936, 2.116135], [2.233732, 3.188936, 2.116135], [1.153194, 1.770396, 4.780526], [4.074194, 1.150604, 3.684014], [1.767806, 4.691396, 4.780526], [4.688806, 4.071604, 3.684014], [5.154732, -0.267936, 6.348405], [3.608268, 2.653064, 6.348405], [0.0, 0.0, -0.0], [2.921, 2.921, -0.0], [-0.0, 0.0, 4.23227], [2.921, 2.921, 4.23227], [3.003494, -0.259789, 2.116135], [-0.082494, 2.661211, 2.116135], [2.838506, 0.259789, 6.348405], [0.082494, 3.180789, 6.348405]]}}, {"material": "Ba₀.₅Pb₀.₅HfO₃", "is_an_ordered_model_of_an_alloy": true, "strains_along_the_cell_vectors_in_the_plane_percent": [-0.32, -0.32], "principal_strains_in_the_plane_percent": [-0.32, -0.32], "strain_along_the_growth_percent": 0.68, "mean_bonds_A": {"Hf–O": 2.085}, "mean_B_O_B_angles_degrees": {"in the plane": 168.4, "across the plane": 165.5}, "electronic_permittivity_r2scan": 4.97, "share_of_exact_exchange": 0.201, "orbitals_of_the_edges_r2scan": {"valence": {"O 2p": 0.788, "Pb 6s": 0.204}, "conduction": {"O 2s": 0.017, "O 2p": 0.033, "Hf 5d": 0.801, "Pb 6p": 0.146}}, "gap_eV": {"r²SCAN": 3.972, "HSE06": 4.721, "dielectric-dependent hybrid": 5.051, "that hybrid with spin–orbit coupling": 4.457}, "structure_before_relaxing_A": {"symbols": ["O", "O", "O", "O", "O", "O", "O", "O", "O", "O", "O", "O", "Hf", "Hf", "Hf", "Hf", "Ba", "Pb", "Ba", "Pb"], "cell": [[5.842, 0.0, 0.0], [0.0, 5.842, 0.0], [0.0, 0.0, 8.304163]], "positions": [[1.31445, 1.60655, -0.207622], [4.23545, 1.31445, 0.207622], [1.60655, 4.52755, -0.207622], [4.52755, 4.23545, 0.207622], [0.292075, 0.0, 2.076041], [2.628925, 2.921, 2.076041], [1.31445, 1.60655, 4.359703], [4.23545, 1.31445, 3.94446], [1.60655, 4.52755, 4.359703], [4.52755, 4.23545, 3.94446], [-0.292075, 0.0, 6.228122], [3.213075, 2.921, 6.228122], [0.0, 0.0, 0.0], [2.921, 2.921, 0.0], [0.0, 0.0, 4.152081], [2.921, 2.921, 4.152081], [2.921, 0.0, 2.076041], [0.0, 2.921, 2.076041], [2.921, 0.0, 6.228122], [0.0, 2.921, 6.228122]]}, "structure_after_relaxing_A": {"symbols": ["O", "O", "O", "O", "O", "O", "O", "O", "O", "O", "O", "O", "Hf", "Hf", "Hf", "Hf", "Ba", "Pb", "Ba", "Pb"], "cell": [[5.842, 0.0, 0.0], [0.0, 5.842, 0.0], [0.0, 0.0, 8.344319]], "positions": [[1.349635, 1.571376, 8.152439], [4.259919, 1.338911, 0.000787], [1.582081, 4.503089, 8.343533], [4.492365, 4.270624, 0.191881], [0.12623, 0.233721, 2.08608], [2.686371, 2.795779, 2.08608], [1.349635, 1.571376, 4.36404], [4.259919, 1.338911, 4.171373], [1.582081, 4.503089, 4.172947], [4.492365, 4.270624, 3.980279], [5.71577, -0.233721, 6.25824], [3.155629, 3.046221, 6.25824], [0.0, 0.0, -0.0], [2.921, 2.921, -0.0], [0.0, 0.0, 4.17216], [2.921, 2.921, 4.17216], [2.960528, -0.039666, 2.08608], [0.153751, 2.766576, 2.08608], [2.881472, 0.039666, 6.25824], [-0.153751, 3.075424, 6.25824]]}}], "superlattice": {"thicknesses_A": {"Ba₀.₅Pb₀.₅HfO₃": 22.9, "LaLuO₃": 27.5}, "atoms_held": [1, 3, 6, 8, 11, 14, 17, 20, 23, 26, 29, 31, 34, 36, 39, 42, 45, 48, 51, 53, 56, 59, 63, 66, 70, 73, 76, 79, 82, 85, 89, 92, 95, 98, 102, 105, 108, 111, 115, 118], "structure_before_relaxing_A": {"symbols": ["O", "O", "O", "O", "O", "O", "O", "O", "O", "O", "O", "O", "O", "O", "O", "O", "O", "O", "O", "O", "O", "O", "O", "O", "O", "O", "O", "O", "O", "O", "O", "O", "O", "Hf", "Hf", "Hf", "Hf", "Hf", "Hf", "Hf", "Hf", "Hf", "Hf", "Hf", "Ba", "Ba", "Ba", "Pb", "Pb", "Pb", "Ba", "Ba", "Pb", "Pb", "Pb", "O", "O", "O", "O", "O", "O", "O", "O", "O", "O", "O", "O", "O", "O", "O", "O", "O", "O", "O", "O", "O", "O", "O", "O", "O", "O", "O", "O", "O", "O", "O", "O", "O", "O", "O", "O", "O", "O", "O", "Lu", "Lu", "Lu", "Lu", "Lu", "Lu", "Lu", "Lu", "Lu", "Lu", "Lu", "Lu", "Lu", "La", "La", "La", "La", "La", "La", "La", "La", "La", "La", "La", "La", "La"], "cell": [[5.842, 0.0, 0.0], [0.0, 5.842, 0.0], [0.0, 0.0, 50.456636]], "positions": [[1.349635, 1.571376, 50.264755], [1.349635, 1.571376, 8.152439], [1.349635, 1.571376, 16.496758], [4.259919, 1.338911, 8.345106], [4.259919, 1.338911, 16.689425], [1.582081, 4.503089, 50.455849], [1.582081, 4.503089, 8.343533], [1.582081, 4.503089, 16.687852], [4.492365, 4.270624, 8.5362], [4.492365, 4.270624, 16.880519], [0.12623, 0.233721, 2.08608], [0.12623, 0.233721, 10.430399], [0.12623, 0.233721, 18.774718], [2.686371, 2.795779, 2.08608], [2.686371, 2.795779, 10.430399], [2.686371, 2.795779, 18.774718], [1.349635, 1.571376, 4.36404], [1.349635, 1.571376, 12.708359], [1.349635, 1.571376, 21.052678], [4.259919, 1.338911, 4.171373], [4.259919, 1.338911, 12.515692], [4.259919, 1.338911, 20.860011], [1.582081, 4.503089, 4.172947], [1.582081, 4.503089, 12.517266], [1.582081, 4.503089, 20.861585], [4.492365, 4.270624, 3.980279], [4.492365, 4.270624, 12.324598], [4.492365, 4.270624, 20.668917], [5.71577, 5.608279, 6.25824], [5.71577, 5.608279, 14.602559], [3.155629, 3.046221, 6.25824], [3.155629, 3.046221, 14.602559], [3.155629, 3.046221, 22.946878], [-0.0, -0.0, -0.0], [-0.0, -0.0, 8.344319], [-0.0, -0.0, 16.688638], [2.921, 2.921, 8.344319], [2.921, 2.921, 16.688638], [-0.0, -0.0, 4.17216], [-0.0, -0.0, 12.516479], [-0.0, -0.0, 20.860798], [2.921, 2.921, 4.17216], [2.921, 2.921, 12.516479], [2.921, 2.921, 20.860798], [2.960528, 5.802334, 2.08608], [2.960528, 5.802334, 10.430399], [2.960528, 5.802334, 18.774718], [0.153751, 2.766576, 2.08608], [0.153751, 2.766576, 10.430399], [0.153751, 2.766576, 18.774718], [2.881472, 0.039666, 6.25824], [2.881472, 0.039666, 14.602559], [5.688249, 3.075424, 6.25824], [5.688249, 3.075424, 14.602559], [5.688249, 3.075424, 22.946878], [1.153194, 1.770396, 24.514757], [1.153194, 1.770396, 32.979298], [1.153194, 1.770396, 41.443839], [4.074194, 1.150604, 25.611269], [4.074194, 1.150604, 34.07581], [4.074194, 1.150604, 42.540351], [4.074194, 1.150604, 0.548256], [1.767806, 4.691396, 24.514757], [1.767806, 4.691396, 32.979298], [1.767806, 4.691396, 41.443839], [4.688806, 4.071604, 25.611269], [4.688806, 4.071604, 34.07581], [4.688806, 4.071604, 42.540351], [4.688806, 4.071604, 0.548256], [0.687268, 0.267936, 27.179148], [0.687268, 0.267936, 35.643689], [0.687268, 0.267936, 44.10823], [2.233732, 3.188936, 27.179148], [2.233732, 3.188936, 35.643689], [2.233732, 3.188936, 44.10823], [1.153194, 1.770396, 29.843539], [1.153194, 1.770396, 38.30808], [1.153194, 1.770396, 46.772621], [4.074194, 1.150604, 28.747027], [4.074194, 1.150604, 37.211568], [4.074194, 1.150604, 45.676109], [1.767806, 4.691396, 29.843539], [1.767806, 4.691396, 38.30808], [1.767806, 4.691396, 46.772621], [4.688806, 4.071604, 28.747027], [4.688806, 4.071604, 37.211568], [4.688806, 4.071604, 45.676109], [5.154732, 5.574064, 22.946877], [5.154732, 5.574064, 31.411418], [5.154732, 5.574064, 39.875959], [5.154732, 5.574064, 48.3405], [3.608268, 2.653064, 31.411418], [3.608268, 2.653064, 39.875959], [3.608268, 2.653064, 48.3405], [-0.0, -0.0, 25.063013], [-0.0, -0.0, 33.527554], [-0.0, -0.0, 41.992095], [2.921, 2.921, 25.063013], [2.921, 2.921, 33.527554], [2.921, 2.921, 41.992095], [2.921, 2.921, 0.0], [-0.0, -0.0, 29.295283], [-0.0, -0.0, 37.759824], [-0.0, -0.0, 46.224365], [2.921, 2.921, 29.295283], [2.921, 2.921, 37.759824], [2.921, 2.921, 46.224365], [3.003494, 5.582211, 27.179148], [3.003494, 5.582211, 35.643689], [3.003494, 5.582211, 44.10823], [5.759506, 2.661211, 27.179148], [5.759506, 2.661211, 35.643689], [5.759506, 2.661211, 44.10823], [2.838506, 0.259789, 22.946877], [2.838506, 0.259789, 31.411418], [2.838506, 0.259789, 39.875959], [2.838506, 0.259789, 48.3405], [0.082494, 3.180789, 31.411418], [0.082494, 3.180789, 39.875959], [0.082494, 3.180789, 48.3405]]}, "structure_after_relaxing_A": {"symbols": ["O", "O", "O", "O", "O", "O", "O", "O", "O", "O", "O", "O", "O", "O", "O", "O", "O", "O", "O", "O", "O", "O", "O", "O", "O", "O", "O", "O", "O", "O", "O", "O", "O", "Hf", "Hf", "Hf", "Hf", "Hf", "Hf", "Hf", "Hf", "Hf", "Hf", "Hf", "Ba", "Ba", "Ba", "Pb", "Pb", "Pb", "Ba", "Ba", "Pb", "Pb", "Pb", "O", "O", "O", "O", "O", "O", "O", "O", "O", "O", "O", "O", "O", "O", "O", "O", "O", "O", "O", "O", "O", "O", "O", "O", "O", "O", "O", "O", "O", "O", "O", "O", "O", "O", "O", "O", "O", "O", "O", "Lu", "Lu", "Lu", "Lu", "Lu", "Lu", "Lu", "Lu", "Lu", "Lu", "Lu", "Lu", "Lu", "La", "La", "La", "La", "La", "La", "La", "La", "La", "La", "La", "La", "La"], "cell": [[5.842, 0.0, 0.0], [0.0, 5.842, 0.0], [0.0, 0.0, 50.456636]], "positions": [[1.205141, 1.600319, 49.929175], [1.349635, 1.571376, 8.152439], [1.465515, 1.439228, 16.508124], [4.259919, 1.338911, 8.345106], [4.318865, 1.385151, 16.738964], [1.65878, 4.640949, 49.941367], [1.582081, 4.503089, 8.343533], [1.488758, 4.39899, 16.588802], [4.492365, 4.270624, 8.5362], [4.451514, 4.294272, 16.902409], [0.213717, -0.130622, 2.051052], [0.12623, 0.233721, 10.430399], [0.217056, -0.134746, 18.780189], [2.658487, 2.927412, 2.121023], [2.686371, 2.795779, 10.430399], [2.697881, 2.911932, 18.787882], [1.470828, 1.417667, 4.36343], [1.349635, 1.571376, 12.708359], [1.404044, 1.54599, 21.188142], [4.310598, 1.367507, 4.107981], [4.259919, 1.338911, 12.515692], [4.250232, 1.311303, 20.662105], [1.477425, 4.390242, 4.30197], [1.582081, 4.503089, 12.517266], [1.704621, 4.606843, 21.179073], [4.450132, 4.292562, 3.97101], [4.492365, 4.270624, 12.324598], [4.549712, 4.242535, 20.558027], [5.672788, 5.608867, 6.256294], [5.71577, 5.608279, 14.602559], [3.189813, 3.035543, 6.265775], [3.155629, 3.046221, 14.602559], [3.379835, 2.739646, 22.889362], [-0.047683, 0.021748, -0.060543], [0.0, 0.0, 8.344319], [0.006, 0.044147, 16.687259], [2.921, 2.921, 8.344319], [2.872705, 2.922792, 16.703691], [0.00358, 0.037982, 4.173594], [0.0, 0.0, 12.516479], [-0.018767, 0.043162, 20.898179], [2.874694, 2.908789, 4.161023], [2.921, 2.921, 12.516479], [2.955156, 2.963456, 20.873549], [2.920678, 5.819653, 2.133665], [2.960528, 5.802334, 10.430399], [2.921919, 5.857894, 18.762597], [-0.043394, 3.173286, 2.16577], [0.153751, 2.766576, 10.430399], [-0.098953, 3.208169, 18.705707], [2.8887, 0.030467, 6.268659], [2.881472, 0.039666, 14.602559], [5.671873, 3.126968, 6.260083], [5.688249, 3.075424, 14.602559], [5.8867, 2.964, 22.960991], [1.166174, 1.773442, 24.579535], [1.153194, 1.770396, 32.979298], [1.156275, 1.767931, 41.441223], [4.102506, 1.150267, 25.495619], [4.074194, 1.150604, 34.07581], [4.084872, 1.161205, 42.55423], [4.077105, 1.042474, 0.091669], [1.954842, 4.840506, 24.63395], [1.767806, 4.691396, 32.979298], [1.764959, 4.689354, 41.439653], [4.708687, 4.073849, 25.608591], [4.688806, 4.071604, 34.07581], [4.680876, 4.081542, 42.553263], [4.800846, 4.033697, 0.193862], [0.692439, 0.258761, 27.166902], [0.687268, 0.267936, 35.643689], [0.696581, 0.269384, 44.107839], [2.243824, 3.187385, 27.168386], [2.233732, 3.188936, 35.643689], [2.222781, 3.190496, 44.098162], [1.169322, 1.758278, 29.838575], [1.153194, 1.770396, 38.30808], [1.150146, 1.762557, 46.787074], [4.096267, 1.16343, 28.694789], [4.074194, 1.150604, 37.211568], [4.077553, 1.136895, 45.695413], [1.762775, 4.677105, 29.851264], [1.767806, 4.691396, 38.30808], [1.780184, 4.691766, 46.768954], [4.697338, 4.069301, 28.729668], [4.688806, 4.071604, 37.211568], [4.691995, 4.066454, 45.692585], [5.309646, 5.792387, 22.885991], [5.153462, 5.574447, 31.404664], [5.154732, 5.574064, 39.875959], [5.250891, 5.595734, 48.361885], [3.614394, 2.647937, 31.405248], [3.608268, 2.653064, 39.875959], [3.566589, 2.691191, 48.293035], [0.05412, -0.048543, 25.053926], [0.0, 0.0, 33.527554], [0.002834, 0.001014, 41.990936], [2.916408, 2.937988, 25.065403], [2.921, 2.921, 33.527554], [2.919198, 2.922085, 41.990511], [2.954667, 2.927815, -0.032226], [0.003741, -0.006927, 29.283024], [0.0, 0.0, 37.759824], [0.027057, -0.010241, 46.21079], [2.932468, 2.922948, 29.282697], [2.921, 2.921, 37.759824], [2.902619, 2.915276, 46.211022], [3.020736, 5.590204, 27.115879], [3.003494, 5.582211, 35.643689], [3.015515, 5.578954, 44.114834], [5.770172, 2.641152, 27.160252], [5.759506, 2.661211, 35.643689], [5.751168, 2.659321, 44.111898], [2.905385, 0.251142, 22.962453], [2.834738, 0.257587, 31.405938], [2.838506, 0.259789, 39.875959], [2.862082, 0.254208, 48.353873], [0.090511, 3.178345, 31.399128], [0.082494, 3.180789, 39.875959], [0.050053, 3.152667, 48.369206]]}}, "run_times": ["r²SCAN relaxation of a strained layer in the DFT code, 4 runs (20 atoms): 46 to 85 s each on 16 vCPUs (AMD EPYC, Intel Xeon).", "r²SCAN bands and permittivity of a strained layer in the DFT code, 2 runs (20 atoms): 138 to 155 s each on 16 vCPUs (AMD EPYC).", "r²SCAN, HSE06, dielectric-dependent hybrid and spin–orbit levels of a strained layer in the DFT code, 2 runs (20 atoms): 380 s each on 16 vCPUs (AMD EPYC, Intel Xeon).", "r²SCAN relaxation of the superlattice (120 atoms): 672 s on 16 vCPUs (Intel Xeon).", "r²SCAN levels of a strained layer in the DFT code, without and with spin–orbit coupling (20 atoms): 9 s on 32 vCPUs (AMD EPYC).", "dielectric-dependent hybrid levels of a strained layer in the DFT code, without and with spin–orbit coupling (20 atoms): 48 s on 32 vCPUs (AMD EPYC)."]}